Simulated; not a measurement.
{"formula": "Y3BSe6", "space_group": "Cmc2_1", "property": "band gap", "method": {"name": "HSE06, without phonons or spin–orbit coupling, but for the values that name the coupling", "program": "dft", "known_error": "In our tests on 150 semiconductors to which it gave 1 to 4 eV, HSE06 missed the measured gap by 0.3 eV on average, and was up to about 1 eV too narrow in ionic ones."}, "notes": ["HSE06's band edges were sought on its k-mesh, at points where the ground state's bands lie at or near their edges, and where its own levels pointed to a narrower gap. So a place that symmetry doesn't fix is usually taken from those bands, and is only rough.", "In our tests on 16 gaps under 4 eV, HSE06 with the coupling was 0.2 eV narrower than measured on average, and it can be 1 eV narrower in an ionic crystal.", "Coordinates of k are in the reciprocal axes of the conventional cell."], "structure": {"cell": {"a": 11.049, "b": 13.554, "c": 6.511}, "sites": [["Y", "4a", 0, 0.0985, 0], ["Y", "8b", 0.1815, 0.4001, 0.1093], ["B", "4a", 0, 0.3023, 0.6545], ["Se", "4a", 0, 0.2891, 0.3366], ["Se", "4a", 0, 0.4474, 0.773], ["Se", "8b", 0.1524, 0.2412, 0.7956], ["Se", "8b", 0.163, 0.0363, 0.3042]], "relaxed_in": "r²SCAN+rVV10", "starting_structure": "a calculated one from the Alexandria database"}, "values": {"band_gap_eV": 2.36, "gap_type": "indirect", "valence_top_at": "Γ", "conduction_bottom_at": "near k = (0, 1, 0.17)", "least_direct_gap_eV": 2.42, "least_direct_gap_at": "zone-boundary point k = (0, 1, 0)", "band_gap_with_spin_orbit_eV": 2.28}, "ground_state": {"method": "r²SCAN+rVV10", "program": "dft", "energy_above_hull_meV_per_atom": 71, "band_gap_eV": 1.85, "magnetic_order": "none"}, "notes_on_the_results": {"notes": ["The gap with spin–orbit coupling is HSE06's, less the 0.08 eV that the coupling takes from the gap in r²SCAN on this structure."]}, "run_times": {"this_property": ["HSE06 single point with band energies (20 atoms, 24 k-points, bands at 6 k-points): 54 s on 16 vCPUs (AMD EPYC).", "r²SCAN single point, 2 runs (20 atoms): 18 s (24 k-points) and 52 s (90 k-points) on 4 vCPUs (AMD EPYC).", "r²SCAN single point with band energies (20 atoms, 24 k-points, bands at 49 k-points): 25 s on 16 vCPUs (AMD EPYC).", "r²SCAN single point with band energies (20 atoms, 24 k-points, bands at 15 k-points): 37 s on 4 vCPUs (AMD EPYC).", "r²SCAN+SOC single point with band energies (20 atoms, 24 k-points, with a search for the band edges over many further k-points): 2.2 min on 16 vCPUs (AMD EPYC).", "Together these used 64 vCPU-minutes.", "Of these, the runs added for a study of the band edges with spin–orbit coupling (methods run: r²SCAN, r²SCAN+SOC) used 49 vCPU-minutes.", "A calculation may also rest on runs that weren't added for it."]}}